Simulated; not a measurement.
{"material": "amorphous Ge₁₉Te₆₉Se₁₂", "family": "selector and phase-change alloys", "design": {"base": "Te", "second": "Se", "second_percent": 12, "third": "Ge", "third_percent": 19, "fourth": null, "fourth_percent": 0}, "nominal_atomic_percent": {"Ge": 19.0, "Se": 12.0, "Te": 69.0}, "method": "One cell of this glass, which learned potentials quenched from the melt and DFT then relaxed. One cell's values scatter about the glass's. The melts were cooled under a load, which was chosen to bring six trial glasses near their measured densities. So fast a quench leaves more disorder than a real glass has, and the composition may really crystallise or unmix. VASP then calculated the cells in r²SCAN+rVV10 at one k-point, without spin. A cell counts as relaxed if no force is over 0.15 eV/Å. A learned potential proposes how the ions follow a strain or a field, and directions in which it slides are pinned. That can leave one cell's modulus a fifth too high. The moduli are Voigt's averages, an upper bound. Neighbours are counted within 0.4 Å of the sum of their covalent radii but not across four-membered rings, and their means are over the atoms. The mean bond length averages each kind of bond's median. The formation energy is from the elements' crystals and molecules, whose runs had their own cutoff and k-meshes, with no correction. The electrons' responses are plain r²SCAN's. The spectrum is of independent electrons on a finer mesh, with the empty bands raised by HSE06's shift. Tauc's line is fitted where α is 100,000 to 400,000 per cm. The index is at 1550 nm, from that spectrum alone. The index leaves out the defects' absorption, below the Tauc gap or under 0.25 eV in r²SCAN. A nearly gapless cell's index can be a fifth from the others'.", "check_against_measurements": {"summary": "Against measurements on chalcogenide films and glasses, this method's mean error, and its root-mean-square error in a change, were: density 3% low and 4% (32 cases, and 1 with no value); Young's modulus 14% low and 20% (32 cases); index 7% high and 11% (18 cases); dielectric constant κ 4% high and 24% (8 cases, and 2 with no value); Tauc gap 22% low and 29% (27 cases). Over amorphous materials of all sorts, they were 1% high and 2% for 50 bond lengths, and 1% high and 13% for 53 coordination numbers. Between like materials the Tauc gap did no better than predicting no change. There were too few cases to judge dielectric constant κ. No formation energy or thermal conductivity was compared.", "properties": {"density": {"bar": "met", "least_change_taken_as_resolved": "10%"}, "Young's modulus": {"bar": "missed, with an error in a change of 20%, against a bar of 13% and 44% for predicting no change", "least_change_taken_as_resolved": "22%"}, "refractive index": {"bar": "missed, with an error in a change of 11%, against a bar of 3.5% and 22% for predicting no change", "least_change_taken_as_resolved": "13%"}, "mean bond length": {"bar": "missed, with an error in a change of 2.7% among films, against a bar of 2% and 22% for predicting no change", "least_change_taken_as_resolved": "4%"}, "mean coordination number": {"bar": "missed, with an error in a change of 13% (15% among films), against a bar of 10% and 69% for predicting no change", "least_change_taken_as_resolved": "17%"}}, "failed": {"Tauc gap, between like materials": "an error in a change of 29%, against a bar of 9% and 24% for predicting no change"}}, "atoms_in_the_cell": {"Ge": 19, "Se": 12, "Te": 69}, "density_g_per_cm3": 5.178, "youngs_modulus_gpa": 16.188, "mean_coordination": 2.46, "mean_bond_length_angstrom": 2.653, "formation_energy_ev_per_atom": 0.034, "refractive_index": 3.827, "tauc_gap_ev": 0.756, "bulk_modulus_gpa": 14.034, "shear_modulus_gpa": 6.189, "hse06_gap_between_levels_at_gamma_ev": 1.011, "failures": ["It gave no response to a field. Its Born charges missed their sum rule by over 0.1 e an atom, as a stalled run's can, and it is left out."], "structure_from_the_learned_potential": {"cubic_cell_side_angstrom": 15.107, "positions_angstrom": {"Ge": [[15.032, 4.618, 8.414], [3.909, 11.978, 10.866], [7.894, 3.415, 6.065], [4.662, 2.688, 5.328], [13.223, 5.029, 11.935], [9.445, 8.996, 9.937], [0.343, 12.282, 1.333], [6.547, 9.554, 10.907], [9.778, 14.846, 12.137], [0.26, 8.971, 14.676], [1.537, 3.655, 11.308], [0.815, 12.661, 10.579], [6.218, 1.705, 8.713], [10.123, 12.476, 14.186], [3.012, 0.852, 10.485], [3.967, 12.259, 2.973], [0.317, 9.482, 7.567], [6.323, 4.928, 7.28], [12.835, 10.632, 11.915]], "Se": [[8.98, 12.63, 12.103], [4.45, 1.208, 7.205], [0.934, 11.235, 14.388], [6.745, 2.64, 4.155], [3.461, 2.658, 12.234], [4.295, 4.922, 6.039], [7.778, 10.528, 9.105], [5.616, 11.249, 12.303], [2.054, 4.961, 9.406], [0.296, 4.9, 12.923], [8.453, 8.77, 12.113], [13.202, 5.585, 9.631]], "Te": [[2.532, 3.174, 0.269], [1.513, 11.536, 3.522], [13.938, 5.044, 0.738], [7.251, 7.349, 7.097], [1.932, 10.291, 10.681], [6.6, 3.703, 14.959], [4.732, 12.434, 0.51], [11.529, 14.667, 14.107], [11.589, 3.165, 12.794], [1.977, 7.148, 0.257], [4.772, 12.929, 8.618], [10.361, 10.051, 6.444], [11.624, 5.56, 2.173], [3.72, 8.266, 6.604], [14.515, 8.548, 12.176], [14.961, 7.657, 3.281], [11.817, 10.058, 9.603], [12.285, 14.712, 2.2], [8.591, 7.51, 3.504], [1.305, 14.699, 1.376], [0.283, 1.087, 14.429], [5.718, 7.954, 14.306], [13.614, 14.948, 4.651], [5.998, 15.025, 13.693], [13.946, 3.325, 5.039], [10.374, 12.413, 4.943], [10.254, 2.895, 10.332], [12.908, 11.98, 1.843], [1.487, 3.81, 2.811], [3.674, 8.15, 3.854], [5.973, 4.115, 9.713], [4.622, 4.825, 1.327], [13.353, 8.835, 1.288], [12.021, 7.137, 12.974], [5.596, 10.101, 3.338], [7.285, 13.13, 4.952], [11.34, 10.162, 14.002], [9.656, 5.9, 14.617], [11.825, 3.087, 6.883], [2.776, 1.61, 3.951], [3.574, 7.217, 12.663], [14.165, 9.656, 5.076], [7.907, 1.595, 12.507], [13.679, 13.092, 11.836], [0.194, 1.472, 10.645], [11.218, 8.405, 4.45], [9.646, 6.839, 8.403], [14.8, 5.806, 6.122], [8.559, 1.473, 7.601], [3.87, 9.719, 0.529], [6.453, 10.713, 5.956], [10.023, 4.738, 5.521], [8.613, 14.983, 1.858], [11.143, 0.305, 10.004], [10.661, 2.963, 2.364], [0.957, 13.533, 8.063], [7.344, 5.607, 12.99], [4.962, 7.678, 10.122], [14.91, 2.03, 7.883], [13.925, 11.794, 7.76], [8.754, 12.28, 1.294], [4.506, 13.983, 4.804], [8.846, 8.278, 0.866], [6.243, 14.715, 10.275], [5.976, 0.56, 1.271], [11.282, 14.878, 6.092], [2.605, 10.813, 6.886], [2.602, 13.874, 12.212], [13.18, 2.263, 0.98]]}}, "structure_relaxed_by_dft": {"cubic_cell_side_angstrom": 15.284, "positions_angstrom": {"Ge": [[15.231, 4.565, 8.575], [3.95, 12.056, 11.046], [7.819, 3.22, 5.975], [4.447, 2.742, 5.419], [13.57, 5.104, 12.105], [9.558, 9.129, 10.027], [0.498, 12.902, 1.258], [6.715, 9.779, 11.017], [10.01, 15.093, 12.162], [0.213, 9.468, 15.048], [1.577, 3.551, 11.431], [0.848, 12.784, 10.877], [6.209, 1.683, 8.679], [10.138, 12.656, 14.219], [3.133, 0.742, 10.602], [3.888, 12.343, 3.1], [15.252, 9.604, 7.719], [6.432, 4.867, 7.281], [12.919, 10.765, 12.062]], "Se": [[9.223, 12.844, 12.017], [4.287, 1.304, 7.34], [1.037, 11.636, 14.599], [6.475, 2.48, 4.179], [3.523, 2.555, 12.333], [4.362, 5.026, 6.094], [7.933, 10.672, 9.157], [5.734, 11.389, 12.456], [2.128, 4.781, 9.478], [0.471, 4.905, 13.065], [8.614, 8.943, 12.219], [13.506, 5.71, 9.802]], "Te": [[2.533, 3.246, 0.351], [1.347, 11.794, 3.44], [15.209, 6.021, 0.96], [7.457, 7.264, 7.044], [1.945, 10.391, 11.05], [6.712, 3.773, 14.967], [4.739, 12.782, 0.667], [11.497, 14.858, 14.317], [11.896, 3.207, 12.889], [2.066, 7.682, 0.287], [4.752, 12.985, 8.723], [10.145, 9.846, 6.411], [11.909, 5.559, 1.842], [3.294, 8.328, 6.591], [14.695, 8.802, 12.521], [14.862, 7.801, 3.436], [12.045, 9.865, 9.727], [13.513, 0.157, 3.076], [8.684, 7.484, 3.489], [1.662, 15.237, 0.827], [14.998, 0.875, 14.404], [6.031, 7.958, 14.391], [13.733, 14.242, 5.542], [6.627, 15.048, 13.924], [13.929, 3.513, 5.141], [10.243, 12.036, 4.704], [10.479, 3.029, 10.404], [13.187, 13.112, 1.639], [1.432, 4.015, 2.809], [3.185, 8.341, 3.86], [6.193, 4.064, 9.752], [4.684, 4.811, 1.185], [13.527, 9.329, 1.504], [12.383, 7.144, 13.272], [5.41, 10.074, 3.451], [7.025, 12.963, 5.068], [11.533, 10.455, 14.25], [9.973, 5.811, 14.882], [11.753, 3.14, 6.799], [2.42, 1.757, 4.235], [3.857, 7.521, 12.62], [13.982, 9.875, 5.285], [8.131, 1.658, 12.45], [13.842, 13.206, 12.085], [15.274, 1.54, 10.814], [11.39, 8.233, 4.573], [9.715, 6.897, 8.568], [15.114, 5.758, 6.259], [8.498, 1.269, 7.521], [4.261, 10.038, 0.447], [6.044, 10.594, 6.157], [9.929, 4.33, 4.975], [8.894, 14.699, 2.132], [11.351, 0.444, 10.029], [11.363, 2.921, 2.291], [0.976, 13.675, 8.392], [7.463, 5.705, 13.077], [5.225, 7.837, 10.184], [14.801, 2.03, 8.073], [14.02, 12.011, 8.382], [8.646, 12.209, 1.06], [4.468, 14.101, 4.869], [9.022, 8.206, 0.885], [5.949, 15.007, 10.41], [6.547, 0.629, 1.215], [11.061, 14.179, 6.198], [2.316, 10.905, 7.123], [2.75, 13.996, 12.426], [13.624, 3.009, 0.387]]}}, "run_times": ["melt and quench on a learned NEP in LAMMPS, and an anneal on PET-MAD-S 1.6, 6 runs (100 atoms): 1,133 to 1,235 s each on 4 vCPUs (AMD EPYC).", "r²SCAN+rVV10 relaxation in VASP, 6 runs (100 atoms): 718 to 2,584 s each on 16 vCPUs (AMD EPYC, Intel Xeon).", "r²SCAN response to a field in VASP, with no result, 2 runs: 117 to 197 s each on 16 vCPUs (AMD EPYC).", "r²SCAN+rVV10 elastic constants in VASP, 6 runs (100 atoms): 1,131 to 1,617 s each on 16 vCPUs (AMD EPYC, Intel Xeon).", "HSE06 levels in VASP, 4 runs (100 atoms): 189 to 345 s each on 16 vCPUs (AMD EPYC, Intel Xeon).", "r²SCAN optical spectrum in VASP, 4 runs (100 atoms): 601 to 1,126 s each on 16 vCPUs (AMD EPYC).", "r²SCAN response to a field in VASP, 2 runs (100 atoms): 4,949 to 7,844 s each on 16 vCPUs (AMD EPYC).", "r²SCAN+rVV10 force constants in VASP (100 atoms): 817 s on 16 vCPUs (AMD EPYC)."]}